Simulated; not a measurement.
{"formula": "Ca3Te2S", "space_group": "P-3m1", "property": "Seebeck coefficient against doping and temperature", "of": {"carriers": "holes"}, "method": {"name": "Boltzmann equation at a constant relaxation time, on r²SCAN's bands with spin–orbit coupling and without rVV10", "program": "The DFT code and BoltzTraP2 26.3.1", "known_error": "In our only tests with gaps over 1 eV in r²SCAN, on three oxides and TiCoSb, whose gaps reach 2.2 eV, it fell short of all 14 measured coefficients, typically by a third. Our checks add no k-points between the lines that a note describes, so a value can occasionally be off by several times what they show, above all where many bands cross near an edge, as in a supercell."}, "notes": ["Each mass is that of one parabolic band with as many holes and the same conductivity or Seebeck coefficient.", "The values without an axis are for grains of all orientations side by side.", "While one sign of carrier conducts, the coefficient depends on how the relaxation time changes with energy, and not on its length. The second set of values has scattering in proportion to the density of states, which in doped crystals missed measurements by more, nearly always falling short, and sometimes had the wrong sign.", "The highest power factor is sought among the dopings of 10¹⁷ to 10²¹ per cm³ that give the coefficient the carriers' own sign, and leave the Fermi level within 0.5 eV of the gap.", "Doping only moves the Fermi level in the static crystal's bands, which is crude at 10²¹ per cm³. Phonon drag and polarons are left out, and whether the crystal can be so doped or so heated isn't calculated.", "The remaining notes are on the crystal's structure and ground state.", "The gap in r²SCAN+rVV10 is typically 20 to 30% too narrow, by our tests.", "With spin–orbit coupling a gap in r²SCAN+rVV10 is usually too narrow, so it needn't be nearer the real one than the gap without."], "values": {"net_doping_per_cm3": [1e+18, 1e+19, 1e+20, 1e+21], "seebeck_coefficient_microvolt_per_K": {"300 K": [388, 201, 70, 25], "600 K": [490, 296, 130, 49], "900 K": [556, 360, 181, 72]}, "seebeck_coefficient_with_scattering_by_density_of_states_microvolt_per_K": {"300 K": [330, 145, 22, 7], "600 K": [421, 227, 66, 11], "900 K": [479, 284, 107, 16]}, "seebeck_coefficient_by_axis_microvolt_per_K": {"a": {"300 K": [389, 202, 73, 25], "600 K": [494, 300, 134, 50], "900 K": [559, 363, 184, 74]}, "c": {"300 K": [382, 194, 44, 24], "600 K": [466, 270, 94, 35], "900 K": [521, 324, 144, 41]}}, "conductivity_over_relaxation_time_1e18_per_ohm_m_s": {"300 K": [0.064, 0.62, 4.7, 25], "600 K": [0.052, 0.51, 4.2, 25], "900 K": [0.043, 0.43, 3.8, 24]}, "conductivity_over_relaxation_time_by_axis_1e18_per_ohm_m_s": {"a": {"300 K": [0.084, 0.81, 6.3, 35], "600 K": [0.069, 0.67, 5.7, 35], "900 K": [0.058, 0.58, 5.2, 34]}, "c": {"300 K": [0.025, 0.24, 1.6, 5.6], "600 K": [0.018, 0.18, 1.2, 5.1], "900 K": [0.013, 0.13, 1.0, 4.5]}}, "undoped_seebeck_coefficient_microvolt_per_K": {"900 K": -257}, "undoped_seebeck_coefficient_with_scattering_by_density_of_states_microvolt_per_K": {"900 K": 201}, "undoped_seebeck_coefficient_by_axis_microvolt_per_K": {"a": {"900 K": -114}, "c": {"900 K": -729}}, "undoped_conductivity_over_relaxation_time_1e18_per_ohm_m_s": {"900 K": 0.00061}, "undoped_conductivity_over_relaxation_time_by_axis_1e18_per_ohm_m_s": {"a": {"900 K": 0.0007}, "c": {"900 K": 0.00042}}, "undoped_carriers_of_each_sign_per_cm3": {"900 K": 5600000000000000.0}, "fermi_level_below_the_valence_band_top_eV": {"300 K": [-0.05, 0.02, 0.14, 0.47], "600 K": [-0.17, -0.04, 0.12, 0.46], "900 K": [-0.31, -0.13, 0.08, 0.45]}, "conductivity_mass_in_electron_masses": {"300 K": [0.44, 0.46, 0.6, 1.1], "600 K": [0.54, 0.55, 0.67, 1.1], "900 K": [0.65, 0.66, 0.75, 1.2]}, "seebeck_mass_in_electron_masses": {"300 K": [0.44, 0.45, 0.52, 0.82], "600 K": [0.49, 0.49, 0.54, 0.82], "900 K": [0.54, 0.54, 0.58, 0.83]}, "highest_power_factor_over_relaxation_time_1e10_W_per_m_K2_s": {"300 K": 2.8, "600 K": 7.2, "900 K": 13}, "doping_at_that_power_factor_per_cm3": {"300 K": 3e+19, "600 K": 8e+19, "900 K": 2e+20}, "seebeck_coefficient_at_that_power_factor_microvolt_per_K": {"300 K": 138, "600 K": 144, "900 K": 130}, "gap_of_these_bands_eV": 1.5}, "structure": {"cell": {"a": 4.319, "c": 10.655}, "sites": [["Ca", "1a", 0, 0, 0], ["Ca", "2d", "1/3", "2/3", 0.3549], ["Te", "2d", "1/3", "2/3", 0.8229], ["S", "1b", 0, 0, 0.5]], "relaxed_in": "r²SCAN+rVV10", "starting_structure": "a calculated one from the Open Quantum Materials Database"}, "ground_state": {"method": "r²SCAN+rVV10", "program": "dft", "energy_above_hull_meV_per_atom": 46, "magnetic_order": "none"}, "notes_on_the_results": {"notes": ["The bands have a gap of 1.50 eV, against a gap of 1.76 eV without spin–orbit coupling.", "Within 0.3 eV of their top, the valence bands have maxima at Γ (one valley) and at Γ (one valley, 0.30 eV lower).", "The sums count the calculated bands' states within 1.2 eV of the band edges, with BoltzTraP2's limit on the Fermi function's argument (fd._FD_XMAX) set to 60. For the second set, our script finds the mean squared velocity at each energy in bins of 0.005 meV, on up to eight randomly shifted k-meshes.", "BoltzTraP2 interpolated the bands from 500 k-points that symmetry leaves distinct, and misses further points near the edges by about 1 meV. The crystal's lattice planes lie up to 10.7 Å apart, so each k-point near a band edge was put on a line of 12 across the zone, at right angles to those planes. As a check, the sums were repeated with lines of half as many, and with a Fourier series that is smoother from one line to the next, each time with other random shifts. That changes the given tables of Seebeck coefficients and conductivities by 1% or less, with a coefficient's size taken as at least 86 μV/K and at most 500.", "The undoped values hang on the gap, and the coefficient above all on the assumption that electrons and holes have the same relaxation time. At 900 K the two sets disagree even in its sign, so the bands alone don't settle it. At 900 K they hold only for a perfect crystal, since a real one's defects can outnumber so few carriers. At 300 and 600 K so few carriers cross the gap that they aren't given."]}, "run_times": {"this_property": ["r²SCAN single point, 2 runs (6 atoms): 5 s (81 k-points) and 7 s (243 k-points) on 4 vCPUs (AMD EPYC).", "r²SCAN single point with band energies, 2 runs (6 atoms, 81 k-points): 5 s (bands at 11 k-points) and 9 s (bands at 58 k-points) on 4 vCPUs (AMD EPYC).", "r²SCAN+SOC single point with band energies, 3 runs (6 atoms, 81 k-points): from 8 s (bands at 96 k-points) to 19 s (bands at 110 k-points) on 16 vCPUs, summing to 36 s.", "r²SCAN+SOC single point with band energies, 2 runs (6 atoms, 81 k-points): 84 s (bands at 154 k-points) and 1.8 min (bands at 155 k-points) on 4 vCPUs (Intel Xeon).", "BoltzTraP2, band interpolation and Boltzmann transport, 3 runs (6 atoms, 7 bands): from 11 s (401 irreducible k-points) to 16 s (500 irreducible k-points) on 4 vCPUs (Intel Xeon), summing to 38 s.", "BoltzTraP2, band interpolation and search for valleys (6 atoms, 7 bands, 197 irreducible k-points): 2 s on 4 vCPUs (AMD EPYC).", "Together these used 27 vCPU-minutes."]}}